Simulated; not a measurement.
{"formula": "MnVS4", "space_group": "C2/m", "property": "optical response and colour of a metal", "method": {"name": "r²SCAN+rVV10", "program": "dft", "known_error": "In our tests on 21 metals, its reflectance near 633 nm missed the measured one by 4 percentage points in the median, but by 19 to 28 in copper, TiN and AuAl₂, and in an earlier test by 38 in VN."}, "notes": ["The spectrum is that of independent particles, without local fields or spin–orbit coupling. The free electrons' damping isn't calculated, but taken as 0.1 eV. The transitions between bands are smeared by 0.1 eV, and their lifetimes, which would smooth peaks and dips, are left out.", "A reflectance is a flat surface's at normal incidence, and the colour is that of its mirror reflection in daylight. They and ε are means over polarisations. The film is free-standing and has that mean ε, and the sunlight is AM1.5G. The sphere is far smaller than the wavelength, and a value for a range is a mean over photon energy. The dip is the lowest clear local minimum from 390 to 750 nm, and its place is only rough.", "These are the figures of the magnetic order that is given, and can change much with that order. The plasma energy and colour can be far off if the moments are false. Local fields would change ε most for light polarised perpendicular to its layers.", "The lowest plasmon is taken as the first energy at which ε₁ rises through zero with an ε₂ under 2, or under 5 if that zero is sharp. The strongest peak of energy loss can lie far higher.", "The remaining notes are on the crystal's structure and ground state.", "Without a U, r²SCAN+rVV10 can turn an insulating sulfide or selenide with moments into a metal, as r²SCAN did GaV₄S₈ in our tests, though most such metals had no gap in HSE06 either.", "r²SCAN+rVV10 can give a metal moments that are too large, or that the real one lacks, and can choose the wrong order."], "values": {"unscreened_plasma_energy_of_free_electrons_eV": 1.95, "least_unscreened_plasma_energy_over_polarisations_eV": 1.01, "polarisation_of_plasmon_and_onset": "in the direction in which the crystal conducts best", "lowest_plasmon_eV": 7.32, "interband_onset_eV": null, "reflectance_percent": {"450 nm": 36, "550 nm": 38, "633 nm": 39, "650 nm": 39}, "permittivity_at_633_nm": {"ε1": 7.6, "ε2": 12}, "dip_in_reflectance": {"wavelength_nm": 400, "reflectance_percent": 33}, "interband_ε2": {"0.5 eV": 29, "0.75 eV": 17, "1 eV": 9.4, "1.25 eV": 9.8, "1.5 eV": 11, "2 eV": 12, "3 eV": 8.5, "5 eV": 7.9}, "colour_CIELAB": {"L*": 68, "a*": 0, "b*": 3, "C*": 3}, "sunlight_absorbed_by_an_opaque_piece_percent": 60, "daylight_through_a_10_nm_film_percent": 36, "width_of_hyperbolic_range_eV": 0.0, "absorption_of_a_small_sphere_in_water_um2_per_um3": {"400 to 700 nm": 14, "700 to 1350 nm": 5.7}, "mean_interband_ε2_from_800_to_2500_nm": 14}, "structure": {"cell": {"a": 12.577, "b": 3.299, "c": 5.85, "beta": 117.91}, "sites": [["Mn", "2a", 0, 0, 0], ["V", "2d", 0, 0.5, 0.5], ["S", "4i", 0.122, 0, 0.4517], ["S", "4i", 0.3788, 0, 0.0427]], "relaxed_in": "r²SCAN+rVV10", "starting_structure": "a calculated one from the Alexandria database"}, "ground_state": {"method": "r²SCAN+rVV10", "program": "dft", "energy_above_hull_meV_per_atom": 29, "magnetic_order": "ferromagnetic"}, "notes_on_the_results": {"notes": ["The free electrons' plasma energy is 1.95 eV (2.4 along c, 2.1 along b and 1.0 perpendicular to the bc plane). The plasmon is given for light polarised in the direction in which the crystal conducts best. That polarisation's ε₁ first rises through zero at 0.99 eV, but with an ε₂ of 13 that is too damped to count as a plasmon. The lowest zero that is sharp, or has little loss, is the plasmon at 7.32 eV.", "Up to 8 eV, the mean ε₂ of the transitions between bands has local peaks of 12 at 2.0 eV and 11 at 3.8 eV. For light polarised in the direction in which the crystal conducts best, the ε₂ of the transitions between bands is already over 1 at 0.3 eV, the lowest energy that is looked at, so no onset is given. A clear window, in which it stays under 1 just above the plasmon, is looked for only where the plasmon lies under 5 eV.", "At 633 nm, depending on the polarisation, the reflectance runs from 33 to 43%, a contrast of 9 points by the unrounded values.", "The absorption of a small sphere of it in water has no strong, clear peak between 0.5 and 5 eV, but rises to 63 μm² per μm³ by 5 eV. The sphere's plasmon needs ε₁ near −3.5 and a small ε₂.", "From 3.90 eV to 5.21 eV, ε₁ is negative for one polarisation and positive for another, and that is the widest of several such stretches. But to count as hyperbolic it has to be larger in size than ε₂ in both, and no such range is 0.05 eV wide. Within that stretch it comes nearest at 4.67 eV, where ε is −2.0 + 8.6i along b and 2.5 + 11i nearly perpendicular to the bc plane."]}, "run_times": {"this_property": ["r²SCAN+rVV10 single point with independent-particle optics (6 atoms, 800 k-points, 72 bands, k·p interpolation between the k-points, spin-polarised): 56 s on 16 vCPUs (AMD EPYC)."]}}